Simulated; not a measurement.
{"formula": "LaMgSn6", "space_group": "P4/mmm", "property": "orbital make-up of the electronic states", "method": {"name": "r²SCAN, with Löwdin's projections of the states", "program": "our DFT code", "known_error": "In our tests on 61 crystals, our DFT code and VASP agreed within 0.05 eV on a centre and 1 point on a share nine times in ten, but another choice of orbitals often changes a share by 10 to 60% of itself, and typically moves a centre by 0.1 eV, or by 0.3 for an early metal's d and 0.7 for a metal's p."}, "notes": ["Our DFT code projects the states on free atoms' orbitals, made orthogonal by Löwdin's method, and our own script averages over energy, so counts and shares are approximate.", "A shell's centre is the mean energy of the middle 80% of its filled states, over all its element's atoms, and its marks are the means around their 10% and 90% points. Its count includes its share of the bonds, so a formally empty shell has one too.", "Energies are from the Fermi level, and states are counted down to −12 eV, or −17 for La 5d, Sn 5s and Sn 5p. A shell may have gaps between its marks, so its centre is a mean and needn't be a level. Weight in a distant band can pull a mark far out, and the centre too.", "Densities of states are of both spins, and are converged to about 5%, except beside narrow peaks and in dips. Those at the Fermi level are averaged over about 0.1 eV, so beside a steep edge they take in its tail.", "The rest of the states lies in shells that aren't named, such as most elements' outer s, or in no orbital, as between the atoms. Most metals' empty p shells aren't projected on, so their neighbours' counts and shares take in part of that weight.", "The d shell of La is wide enough to take in part of the neighbours' states, so its weight in the filled states and at the Fermi level can be too high.", "The f shell of La is empty in the free atom, so its count is mixed in from other states, and its weight in the filled states and at the Fermi level depends much on the projection.", "These states are calculated without spin–orbit coupling, which would split Sn 5p.", "The remaining notes are on the crystal's structure and ground state.", "r²SCAN puts grey tin, the reference for Sn, about 0.1 eV per atom too far below white tin, the metal (against the real difference in Mehl et al., arXiv:2010.07168). So a metal's formation energy can be about 0.1 eV too high for each Sn atom, as our fit to measured intermetallics also finds, with a wide scatter. That changes its energy above the hull only where elemental Sn is a competing phase."], "structure": {"cell": {"a": 6.874, "c": 4.494}, "sites": [["La", "1a", 0, 0, 0], ["Mg", "1c", 0.5, 0.5, 0], ["Sn", "2f", 0, 0.5, 0], ["Sn", "4k", 0.2706, 0.2706, 0.5]], "relaxed_in": "r²SCAN", "starting_structure": "a calculated one from the Alexandria database"}, "values": {"filled_shells": {"La 5d": {"electrons_per_atom": 2.3, "centre_eV": -2.48, "lower_mark_eV": -7.2, "upper_mark_eV": -0.4}, "La 4f": {"electrons_per_atom": 0.2, "centre_eV": -1.27, "lower_mark_eV": -4.5, "upper_mark_eV": -0.1}, "Sn 5s": {"electrons_per_atom": 1.6, "centre_eV": -6.85, "lower_mark_eV": -9.8, "upper_mark_eV": -2.2}, "Sn 5p": {"electrons_per_atom": 2.6, "centre_eV": -2.96, "lower_mark_eV": -7.8, "upper_mark_eV": -0.6}}, "states_at_the_fermi_level_per_eV_per_atom": 0.47, "mean_states_per_eV_per_atom_in_ranges_from_the_fermi_level": {"−1.5 to 0 eV": 0.51, "−0.3 to 0 eV": 0.45, "0 to 0.3 eV": 0.38, "0 to 1.5 eV": 0.52}, "shares_at_the_fermi_level_percent": {"Sn 5p": 62, "La 5d": 14, "Sn 5s": 11, "La 4f": 4, "the rest": 8}, "states_at_the_fermi_level_per_eV_per_atom_of_its_element": {"La 5d": 0.53, "La 4f": 0.16, "Sn 5s": 0.069, "Sn 5p": 0.39}}, "ground_state": {"method": "r²SCAN", "program": "our DFT code", "energy_above_hull_meV_per_atom": 71, "magnetic_order": "none"}, "notes_on_the_results": {"notes": ["Within 1.5 eV of the Fermi level the density of states, per eV and atom and averaged over about 0.1 eV, is highest (0.69) at +1.35 eV. Within 1.5 eV of the Fermi level it is lowest (0.25) at +0.30 eV."]}, "run_times": {"this_property": ["Our DFT code, r²SCAN single point with density of states (8 atoms, 200 k-points, 1,500-point k-mesh for the density of states): 18 s on 16 vCPUs (AMD EPYC)."]}}